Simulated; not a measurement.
{"formula": "In2WO6", "space_group": "P2_12_12_1", "property": "band gap under pressure", "method": {"name": "r²SCAN, from cells of slightly less and more volume with the shape and atoms relaxed, at 0 K", "program": "dft", "known_error": "In our tests of r²SCAN on nine mostly stiff crystals without moments, the gap's dE/d ln V was on average 1.0 eV from the measured one and its dE/dP 7 meV per GPa, though a soft crystal's error per GPa can be many times that."}, "notes": ["The slopes leave out spin–orbit coupling, which can change them.", "The remaining notes are on the crystal's structure and ground state.", "In a wide-gap oxide of Ti, V, Nb, Ta, Mo or W, the gap in r²SCAN is typically 0 to 15% below the measured edge of absorption, by our tests."], "structure": {"cell": {"a": 4.828, "b": 8.878, "c": 10.363}, "sites": [["In", "4a", -0.0041, 0.1851, 0.3491], ["In", "4a", 0.0015, 0.6425, 0.5953], ["W", "4a", 0.001, 0.5048, 0.873], ["O", "4a", 0.2216, 0.8436, 0.5556], ["O", "4a", 0.2212, 0.9917, 0.7809], ["O", "4a", 0.2121, 0.5196, 0.0308], ["O", "4a", 0.2293, 0.6432, 0.784], ["O", "4a", 0.2243, 0.1534, 0.5491], ["O", "4a", 0.2684, 0.6629, 0.3168]], "relaxed_in": "r²SCAN", "starting_structure": "a calculated one from the Materials Project"}, "values": {"gap_slope_with_pressure_meV_per_GPa": 16.8, "gap_slope_with_log_volume_eV": -2.76, "least_direct_gap_slope_with_log_volume_eV": -2.86, "hydrostatic_bulk_modulus_GPa": 164}, "ground_state": {"method": "r²SCAN", "program": "dft", "energy_above_hull_meV_per_atom": 15, "band_gap_eV": 3.17, "band_gap_with_spin_orbit_eV": 3.1, "magnetic_order": "none"}, "notes_on_the_results": {"notes": ["With 2% less and more volume (steps of 0.02 in ln V), and the shape and atoms relaxed, the pressure changes by +3.43 and −3.14 GPa, which is a bulk modulus of 164 GPa. Each 1% of volume changes a by 0.50%, b by 0.22% and c by 0.27%.", "The r²SCAN gap changes by +53 meV when squeezed and by −57 meV when stretched, so dE/d ln V is −2.76 eV and dE/dP is 16.8 meV per GPa.", "The least direct gap changes by +55 meV when squeezed and by −60 meV when stretched, so its dE/d ln V is −2.86 eV and its dE/dP is 17.4 meV per GPa.", "The remaining notes are on the crystal's structure and ground state.", "The crystal lies 15 meV per atom above another structure of this formula, one built by analogy with a form of Fe₂WO₆, in space group Pbcn."]}, "run_times": {"this_property": ["r²SCAN relaxation in a fixed cell, 6 runs (36 atoms, 96 k-points): from 23 s (3 steps) to 2.1 min (5 steps) on 16 vCPUs, summing to 8.5 min.", "r²SCAN single point with band energies, 3 runs (36 atoms, 24 k-points, bands at 55 k-points): 30 to 40 s each on 16 vCPUs (Intel Xeon), summing to 1.8 min.", "Together these used 2.7 vCPU-hours."]}}